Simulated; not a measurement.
{"formula": "KCmS4", "space_group": "P4/nbm", "property": "relaxed structure and formation energy", "method": {"name": "r²SCAN", "program": "dft", "known_error": "On compounds of Pa to Cm in our tests, with or without rVV10, it missed over 50 measured formation enthalpies by 0.07 to 0.08 eV per atom and 147 volumes by 2.2% on average."}, "notes": ["DFT took every step of the relaxation. No distortion of lower symmetry was looked for, except any that an order of spins or orbitals brings, so the crystal may be unstable against one.", "The values with spin–orbit coupling rest on a further run, with no atom moved and the spins started along c. All the others leave it out. With Pa to Cm we haven't tested the coupling's effect on the formation energy against measurement, and it can differ much between functionals and between programs.", "The hull is built from a list of measured and predicted phases of these elements, in the same method. Most of those were relaxed by a learned potential and then loosely by DFT, which in a few left the potential's cell as it was.", "In our tests the cohesive energies of Th to Cm missed by up to 1 eV per atom.", "The density takes Cm's mass number as 247.", "Our list of phases has no other structure of this formula, so none was compared.", "Nearly all the compounds of Cm from which the hull is built are copies of like elements' compounds, so a missing competing phase is likelier than usual.", "Curium has no stable isotope, so this crystal is radioactive.", "The gap in r²SCAN is typically 20 to 30% too narrow, by our tests.", "r²SCAN can choose the wrong magnetic order, or give one to a crystal that really has none."], "structure": {"origin_choice": 2, "cell": {"a": 6.005, "c": 7.973}, "sites": [["K", "2a", 0.25, 0.25, 0], ["Cm", "2b", 0.25, 0.25, 0.5], ["S", "8m", 0.1261, 0.8739, 0.2907]], "relaxed_in": "r²SCAN", "before_relaxation": {"source": "a guess, made by putting other elements into another crystal's structure, with its cell estimated from like compounds, by learned potentials and a fit to DFT's volumes", "space_group": "P4/nbm", "origin_choice": 2, "cell": {"a": 5.988, "c": 8.01}, "sites": [["K", "2a", 0.25, 0.25, 0], ["Cm", "2b", 0.25, 0.25, 0.5], ["S", "8m", 0.1258, 0.8742, 0.2931]]}}, "values": {"formation_energy_eV_per_atom": -1.377, "energy_above_hull_meV_per_atom": 7, "cohesive_energy_eV_per_atom": 4.12, "band_gap_eV": 1.47, "gap_is_direct": false, "least_direct_gap_eV": 2.09, "density_g_per_cm3": 4.79, "volume_Å3_per_atom": 23.96, "magnetic_order": "antiferromagnetic", "kind_of_order_is_decided_in_this_method": true, "net_moment_μB_per_formula_unit": 0.0, "formation_energy_with_spin_orbit_eV_per_atom": -1.367, "band_gap_with_spin_orbit_eV": 1.42, "dimensions_of_bonding": 3, "is_polar": false, "nearest_neighbours_Å": {"S–S": 2.1, "Cm–S": 2.91, "K–S": 3.32}, "neighbours": {"K": "8 S at 3.32 Å", "Cm": "8 S at 2.91 Å [CmS₈ square antiprism]", "S": "1 S at 2.10 Å, 2 Cm at 2.91 Å and 2 K at 3.32 Å"}, "shortest_distances_of_other_pairs_Å": {"K–Cm": 3.99}, "lowest_mixture_of_other_formulas": [{"formula": "KCmS2", "space_group": "R-3m", "share_of_atoms": 0.667, "formation_energy_eV_per_atom": -2.076, "structure_is_by_analogy": true}, {"formula": "S", "share_of_atoms": 0.333}], "energy_above_that_mixture_meV_per_atom": 7}, "notes_on_the_results": {"notes": ["Through its 8 S, Cm shares edges with 4 Cm. That count leaves out K.", "The formation energy is relative to bcc K, antiferromagnetic distorted double hcp Cm and orthorhombic S₈.", "The relaxed crystal is itself among the listed phases, one built by analogy with a form of KGdTe₄.", "The band gap is indirect, from Γ to a point near k = (0.27, 0.27, 0.01). The least direct gap lies at a point near k = (0.27, 0.27, 0.01). Here k is in the reciprocal axes of the conventional cell."]}, "run_times": {"relaxation_and_ground_state": ["r²SCAN single point, 12 runs (spin-polarised): from 28 s (12 atoms, 32 k-points, light settings) to 2.5 min (12 atoms, 150 k-points) on 4 vCPUs (Intel Xeon), summing to 11 min.", "r²SCAN relaxation (12 atoms, 36 k-points, spin-polarised, 6 steps): 2.7 min on 4 vCPUs (Intel Xeon).", "r²SCAN single point with band energies, 4 runs (12 atoms, 150 k-points, spin-polarised): from 21 s (bands at 43 k-points) to 52 s (bands at 36 k-points) on 16 vCPUs, summing to 2.2 min.", "r²SCAN single point with band energies, 2 runs (12 atoms, spin-polarised): 89 s (36 k-points, bands at 12 k-points) and 3.0 min (150 k-points, bands at 10 k-points) on 4 vCPUs (Intel Xeon).", "r²SCAN+SOC single point with band energies (12 atoms, 36 k-points, bands at 12 k-points): 76 s on 16 vCPUs (Intel Xeon).", "Together these used 2.2 vCPU-hours."]}}